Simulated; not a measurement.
{"formula": "CaBiTaO6", "space_group": "P-31c", "property": "electric field gradients and quadrupole couplings", "method": {"name": "r²SCAN", "program": "dft", "known_error": "In our tests on 74 crystals, 83 quadrupole couplings of various elements lay typically 10% from the measured ones, and within 25% four times in five, though small ones can be far off."}, "notes": ["The gradients are for atoms at rest. Vzz is the tensor's principal value of largest size. A coupling is the size of eQVzz/h, for the isotope's tabulated quadrupole moment Q (Stone, IAEA, INDC(NDS)-0833, 2021, and for Bi arXiv:2503.19488). The gradients are calculated with harder PAW data than usual, which can change the gradients at elements other than Bi by about a tenth.", "Spin–orbit coupling is left out, which can move the gradients at and beside Bi and Ta. In our tests it moved some heavy elements' by next to nothing, and Bi's in Bi₂Se₃ by over half.", "The remaining notes are on the crystal's structure and ground state.", "The gap in r²SCAN is typically 20 to 30% too narrow, by our tests."], "values": {"sites": {"Ca": {"Vzz_1e21_V_per_m2": 0.4, "asymmetry": 0.0, "isotope": "43Ca", "quadrupole_coupling_size_MHz": 0.39, "highest_NQR_line_MHz": 0.084}, "Bi": {"Vzz_1e21_V_per_m2": 10.1, "asymmetry": 0.0, "Vzz_axis": "along c", "isotope": "209Bi", "quadrupole_coupling_size_MHz": 103, "highest_NQR_line_MHz": 17.2}, "Ta": {"Vzz_1e21_V_per_m2": 9.78, "asymmetry": 0.0, "isotope": "181Ta", "quadrupole_coupling_size_MHz": 750, "highest_NQR_line_MHz": 161}, "O": {"Vzz_1e21_V_per_m2": 7.78, "asymmetry": 0.34, "isotope": "17O", "quadrupole_coupling_size_MHz": 4.82, "highest_NQR_line_MHz": 1.41}}}, "structure": {"cell": {"a": 5.43, "c": 9.923}, "sites": [["Ca", "2b", 0, 0, 0], ["Bi", "2c", "1/3", "2/3", 0.25], ["Ta", "2d", "2/3", "1/3", 0.25], ["O", "12i", 0.0148, 0.3746, 0.6383]], "relaxed_in": "r²SCAN", "starting_structure": "a calculated one from the Alexandria database"}, "ground_state": {"method": "r²SCAN", "program": "dft", "energy_above_hull_meV_per_atom": 100, "magnetic_order": "none"}, "notes_on_the_results": {"notes": ["By Löwdin's projections, Bi's p orbital along the axis of Vzz holds 0.54 electrons, and the two across it 0.56 each on average. These counts move charge from anions to cations, so they compare only between sites with like neighbours, and to about 0.03 electron. In our tests an imbalance of under 0.2 electron followed the gradient poorly."]}, "run_times": {"this_property": ["r²SCAN single point with electric field gradients (18 atoms, 196 k-points, 800 eV cutoff): 34 s on 4 vCPUs (AMD EPYC).", "r²SCAN single point (18 atoms, 196 k-points): 23 s on 4 vCPUs (AMD EPYC).", "Together these used 3.8 vCPU-minutes."]}}